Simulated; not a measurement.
{"formula": "MgGaAlTe4", "space_group": "I-4", "property": "electric field gradients and quadrupole couplings", "method": {"name": "r²SCAN+rVV10", "program": "dft", "known_error": "In our tests on 74 crystals, 83 quadrupole couplings of various elements lay typically 10% from the measured ones, and within 25% four times in five, though small ones can be far off."}, "notes": ["The gradients are for atoms at rest. Vzz is the tensor's principal value of largest size. A coupling is the size of eQVzz/h, for the isotope's tabulated quadrupole moment Q (Stone, IAEA, INDC(NDS)-0833, 2021).", "Spin–orbit coupling is left out, which can move the gradients at and beside Te. In our tests it moved some heavy elements' by next to nothing, and Bi's in Bi₂Se₃ by over half.", "The remaining notes are on the crystal's structure and ground state.", "The gap in r²SCAN+rVV10 is typically 20 to 30% too narrow, by our tests.", "With spin–orbit coupling a gap in r²SCAN+rVV10 is usually too narrow, so it needn't be nearer the real one than the gap without."], "caution": "Some of these results are doubtful; see the notes after them.", "values": {"sites": {"Mg": {"Vzz_1e21_V_per_m2": 0.25, "asymmetry": 0.0, "isotope": "25Mg", "quadrupole_coupling_size_MHz": 1.22, "highest_NQR_line_MHz": 0.366}, "Ga": {"Vzz_1e21_V_per_m2": -0.45, "asymmetry": 0.0, "isotope": "69Ga", "quadrupole_coupling_size_MHz": 1.86, "highest_NQR_line_MHz": 0.928}, "Al": {"Vzz_1e21_V_per_m2": 0.43, "asymmetry": 0.0, "Vzz_axis": "along c", "isotope": "27Al", "quadrupole_coupling_size_MHz": 1.52, "highest_NQR_line_MHz": 0.456}, "Te": {"Vzz_1e21_V_per_m2": -28.1, "asymmetry": 0.86}}}, "structure": {"cell": {"a": 6.186, "c": 11.712}, "sites": [["Mg", "2a", 0, 0, 0], ["Ga", "2b", 0, 0, 0.5], ["Al", "2c", 0, 0.5, 0.25], ["Te", "8g", 0.2284, 0.2477, 0.637]], "relaxed_in": "r²SCAN+rVV10", "starting_structure": "a calculated one, made by putting other elements into a structure from the Materials Project or the Crystallography Open Database and relaxing it with the learned potential PET-OMat"}, "ground_state": {"method": "r²SCAN+rVV10", "program": "dft", "energy_above_hull_meV_per_atom": 0, "magnetic_order": "none"}, "notes_on_the_results": {"notes": ["By Löwdin's projections, Al's p orbital along the axis of Vzz holds 0.62 electrons, and the two across it 0.62 each on average. These counts move charge from anions to cations, so they compare only between sites with like neighbours, and to about 0.03 electron. In our tests an imbalance of under 0.2 electron followed the gradient poorly.", "Where the asymmetry is near 1, Vzz's sign and axis say little."]}, "run_times": {"this_property": ["r²SCAN+rVV10 single point with electric field gradients (7 atoms, 200 k-points): 40 s on 4 vCPUs (AMD EPYC).", "r²SCAN+rVV10 single point (7 atoms, 200 k-points): 31 s on 4 vCPUs (AMD EPYC).", "Together these used 4.7 vCPU-minutes."]}}